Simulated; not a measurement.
{"property": "hyperfine couplings of a paramagnetic defect, as ESR and ENDOR would see them", "host": "wurtzite GaN", "formula": "GaN", "defect": "Mn on a site of Ga next to Zn on a site of Ga", "symbol": "Mn_Ga–Zn_Ga", "charge": 1, "spin_S": "1", "method": "Every coupling is calculated by DFT, and not measured, in the plane-wave PAW program VASP 6.6.1 (a patched build), with the tensors as in Szász, Hornos, Marsman and Gali (Phys. Rev. B 88, 075202). Each is under its method's name: the screened hybrid HSE06; DD-PBE0, an unscreened hybrid with a share of 1/ε∞ = 0.184 of exact exchange (with ε∞ from r²SCAN in our DFT code); the meta-GGA r²SCAN; or the GGA PBEsol. With less exact exchange a trapped carrier tends to spread further. The cell has 156 sites, on r²SCAN's lattice from our DFT code, with the Γ point alone, a cutoff of 405 eV and the PAW files Ga_d_GW, Mn_pv, N and Zn_GW. The starting structure and the spin came from an earlier search over sites, shapes and spins, in r²SCAN and HSE06 in our DFT code. HSE06 relaxed it at that spin, aiming at forces under 0.05 eV/Å. Each method was then made self-consistent at that one structure and spin, from HSE06's orbitals. To show the one k-point's error, which is probably smaller in the hybrids, PBEsol was also run on a 2×2×2 Monkhorst–Pack mesh. The contact term includes VASP's perturbative term for the core's polarisation at Mn and N, which VASP finds with a GGA's potential in every method. It leaves out the frozen core's polarisation at Ga and Zn. No zero-field splitting is given, since this method can't give one for spins on heavier atoms or on separate anions. The calculation is scalar-relativistic, with no spin–orbit coupling, and so has no g shift and no orbital term. It has no vibrations either. Nuclear spins, moments and abundances are from EasySpin's table, after Stone (IAEA INDC(NDS)-0658 and 0650). For Zn the quadrupole moment is from Stone's later table (INDC(NDS)-0833).", "lab_check": "For transition-metal guests' own nuclei, the method missed its check against 28 measured couplings: HSE06's median error in a coupling's size was 39%, with 8 within 30%. DD-PBE0's was 39%, r²SCAN's 51% and PBEsol's 48%. Even the 16 d³ and d⁵ ions of V to Fe, which have little orbital moment, were all too small in size in HSE06, by 30 to 57%. The 5 d⁷ and d⁸ ions of Co, Ni and Cu, whose orbital term is left out, were all too large, by 15 to 216%. For nuclei other than transition-metal guests' own, the method passed its check against 73 measured couplings of 45 centres: HSE06's median error in a coupling's size was 7%, with 65 within 30%. DD-PBE0's was 7%, r²SCAN's 10% and PBEsol's 19%. HSE06's median error in 16 measured quadrupole couplings' sizes was 8%, and 58 of 71 centres had the point group of their source's model. Signs weren't checked, and many of the measured values were read from abstracts or from others' tables. Another 8 measured centres have no finished calculation.", "known_error": "In tests in HSE06 on a few centres, the largest coupling of the atom with the most spin changed by up to 7% in a cell twice as large (5 centres, in SiC, AlN, Si₃N₄ and HfO₂), by up to 3% with a higher cutoff and finer grids (9 centres), and by under 1% when relaxed further (10). In the first two of those tests, weaker couplings changed by up to 11% and 6%. All of those were at the Γ point. For five more centres in smaller cells of InGaZnO₄, In₂O₃ and ZnO, three of them at a mean-value point, the higher cutoff and finer grids changed none by over 4%. In narrower gaps the spin reaches further, and the errors are larger: for Se⁺ in Si, in PBEsol, 512 sites on a mesh changed the nearest Si's coupling by about 20%, and a weaker one by over a factor of two. Each PAW file was tested on a few small radicals or free ions, against all-electron X2C in PySCF in the same functional, with the coupling's operator by our own code. Each isotope below has VASP's error in a for the worst test with s-like spin, and for the worst with pure p or d spin, whose a comes from polarisation alone, where there was such a test. Those errors are percentages of the all-electron HSE06 value, and a positive one lies on the side away from zero. With p or d spin, much of r²SCAN's and PBEsol's difference from HSE06 in a is this error in the core's treatment, so b and the atoms' spins compare the functionals more fairly. The field gradients weren't tested in that way. Quadrupole couplings of B, Zn, Ga, Ge and In may be somewhat off. Searching 61 defects again, with three times the random moves, found a lower state at 7 of their 183 stable charges (4%).", "definitions": "Couplings are for H = S·A·I, with the state's whole spin S, and include the sign of the isotope's magnetic moment. The isotropic part a is the contact term. The axial part b is half of the dipolar principal value of largest size, so an axial tensor has a + 2b along its axis and a − b across it. At g = 2, 28.0 MHz splits a line by 1 mT. Vzz is the electric field gradient's principal value of largest size, and η is |Vxx − Vyy|/|Vzz|. In the methods other than HSE06, b and Vzz are from the principal values whose axes lie nearest to HSE06's. An atom's spin is the net spin, in electrons, of all the space that is nearer to it than to any other atom, so a vacancy's is shared among its neighbours. The parts by angular momentum are those within its PAW sphere, which misses much of a diffuse orbital and can take in some of a neighbour's. Places are in Å from the defect's middle. They and the axes are in the Cartesian frame of the primitive cell below. A small v is a vacancy.", "notes": ["Spin lies in the d shell of Mn. Except in high-spin d⁵ and octahedral d³, the missing orbital term can change its couplings by up to a factor of three, or even their sign."], "structure_in_HSE06": {"in_words": "One Mn lies on a 4-fold site of Ga, with 4 N at 1.75 to 1.83 Å. One Zn lies on a 4-fold site of Ga, with 4 N at 1.99 to 2.18 Å. Those two atoms are 3.24 Å apart.", "atoms_as_element_x_y_z_spin": ["Mn 0.00 -0.96 -1.30 2.22", "Zn 0.00 0.96 1.30 0.00", "N 0.00 -1.04 0.44 -0.07", "N 0.00 0.76 -1.90 -0.08", "N -1.49 -1.82 -1.91 -0.06", "N 1.49 -1.82 -1.91 -0.06", "N -1.66 1.83 0.63 0.00", "N 1.66 1.83 0.63 0.00", "N 0.00 0.87 3.30 0.00"]}, "spin_on_all_atoms_by_element": {"HSE06": {"Ga": 0.09, "Mn": 2.22, "N": -0.32, "Zn": 0.0}, "DD-PBE0": {"Ga": 0.1, "Mn": 2.07, "N": -0.17, "Zn": 0.01}, "r²SCAN": {"Ga": 0.11, "Mn": 1.96, "N": -0.08, "Zn": 0.01}, "PBEsol": {"Ga": 0.12, "Mn": 1.76, "N": 0.11, "Zn": 0.01}, "PBEsol on the mesh": {"Ga": 0.12, "Mn": 1.75, "N": 0.12, "Zn": 0.01}}, "isotopes": {"⁵⁵Mn": {"I": "5/2", "γ/2π_MHz/T": 10.529, "Q_barn": 0.33, "natural_abundance_percent": 100.0, "tests_on_radicals": {"with pure d spin": {"all_electron_a_in_HSE06_MHz": -291, "VASP's_error_percent": {"HSE06": -9, "r²SCAN": 13, "PBEsol": 0}}}}, "⁶⁷Zn": {"I": "5/2", "γ/2π_MHz/T": 2.669, "Q_barn": 0.122, "natural_abundance_percent": 4.1, "tests_on_radicals": {"with s-like spin": {"all_electron_a_in_HSE06_MHz": 577, "VASP's_error_percent": {"HSE06": -2, "r²SCAN": -1, "PBEsol": 0}}, "VASP's_error_in_b_in_HSE06_percent": 3}}, "⁶⁹Ga": {"I": "3/2", "γ/2π_MHz/T": 10.248, "Q_barn": 0.171, "natural_abundance_percent": 60.108, "tests_on_radicals": {"with s-like spin": {"all_electron_a_in_HSE06_MHz": 1783, "VASP's_error_percent": {"HSE06": -1, "r²SCAN": -3, "PBEsol": 0}}, "with pure p spin": {"all_electron_a_in_HSE06_MHz": -310, "VASP's_error_percent": {"HSE06": 22, "r²SCAN": 31, "PBEsol": 5}}, "VASP's_error_in_b_in_HSE06_percent": -2}}, "¹⁴N": {"I": "1", "γ/2π_MHz/T": 3.078, "Q_barn": 0.02044, "natural_abundance_percent": 99.632, "tests_on_radicals": {"with s-like spin": {"all_electron_a_in_HSE06_MHz": 127, "VASP's_error_percent": {"HSE06": 2, "r²SCAN": 13, "PBEsol": 5}}, "with pure p spin": {"all_electron_a_in_HSE06_MHz": 26.2, "VASP's_error_percent": {"HSE06": 6, "r²SCAN": 67, "PBEsol": 22}}, "VASP's_error_in_b_in_HSE06_percent": 3}}}, "about_the_shells": "No symmetry was imposed on the runs. The approximate point group has those of the crystal's operations that keep the nearby atoms within 0.07 Å (0.2 Å in a flexible network, if its bonds match), and the main spins and their couplings within 15%, in HSE06 or on a mesh if one was run. Spins and tensors are averaged over it, since the supercell and its k-point often have less symmetry than the defect. Where they split like nuclei by more than that, the group found is too low. A shell is the nuclei of one element that lie about as far from the defect's middle and whose principal values match within about 5% of the largest, by symmetry or by chance. Its values are their mean, and its place, neighbours and axis are those of one of them. Only the defect's own atoms, those with the most spin and the most strongly coupled are given, and none that lies nearly as close to the defect's image in the next cell. The values are for one frozen structure, whose spin can be gathered on fewer atoms than ESR finds. A real centre that hops or tunnels between like distortions shows their average, and one on another of the host's sites may differ.", "approximate_point_group": "Cs", "shells": [{"nucleus": "⁵⁵Mn", "count": 1, "role": "the defect's own and the one with the most spin in HSE06", "place_Å": "0.00 -0.96 -1.30", "neighbours": "4 N at 1.75 to 1.83 Å", "spin_on_each_atom": {"HSE06": 2.217, "DD-PBE0": 2.072, "r²SCAN": 1.964, "PBEsol": 1.763, "PBEsol on the mesh": 1.75}, "spin_in_its_sphere_in_HSE06": {"s": 0.016, "p": -0.007, "d": 2.18}, "isotropic_a_MHz": {"HSE06": -73.4, "DD-PBE0": -79.2, "r²SCAN": -58.2, "PBEsol": -84.3, "PBEsol on the mesh": -83.6}, "core's_part_of_a_in_HSE06_MHz": -273, "axial_b_MHz": {"HSE06": -14.1, "DD-PBE0": -14.0, "r²SCAN": -12.8, "PBEsol": -13.2, "PBEsol on the mesh": -13.4}, "principal_values_in_HSE06_MHz": [-102, -72.9, -45.6], "quadrupole_coupling_eQVzz/h_MHz": {"HSE06": 9.66, "DD-PBE0": 9.13, "r²SCAN": 8.56, "PBEsol": 7.33, "PBEsol on the mesh": 7.62}, "η_in_HSE06": 0.51}, {"nucleus": "⁶⁷Zn", "count": 1, "role": "the defect's own", "place_Å": "0.00 0.96 1.30", "from_the_nearest_atom_with_the_most_spin_Å": 3.24, "neighbours": "4 N at 1.99 to 2.18 Å", "spin_on_each_atom": {"HSE06": 0.004, "DD-PBE0": 0.005, "r²SCAN": 0.005, "PBEsol": 0.008, "PBEsol on the mesh": 0.008}, "spin_in_its_sphere_in_HSE06": {"s": 0.002, "p": 0.003, "d": -0.002}, "isotropic_a_MHz": {"HSE06": 3.99, "DD-PBE0": 3.22, "r²SCAN": 3.27, "PBEsol": 2.3, "PBEsol on the mesh": 2.27}, "axial_b_MHz": {"HSE06": 0.23, "DD-PBE0": 0.3, "r²SCAN": 0.35, "PBEsol": 0.51, "PBEsol on the mesh": 0.5}, "principal_values_in_HSE06_MHz": [4.45, 3.84, 3.69], "axis_of_b_in_HSE06": "0.00 0.83 0.55", "quadrupole_coupling_eQVzz/h_MHz": {"HSE06": 24.9, "DD-PBE0": 25.1, "r²SCAN": 24.9, "PBEsol": 25.3, "PBEsol on the mesh": 25.3}, "η_in_HSE06": 0.09}, {"nucleus": "⁶⁹Ga", "count": 2, "place_Å": "1.63 -1.89 1.27", "from_the_nearest_atom_with_the_most_spin_Å": 3.19, "neighbours": "4 N at 1.92 to 2.02 Å", "spin_on_each_atom": {"HSE06": 0.009, "DD-PBE0": 0.009, "r²SCAN": 0.011, "PBEsol": 0.012, "PBEsol on the mesh": 0.012}, "spin_in_its_sphere_in_HSE06": {"s": 0.003, "p": 0.006}, "isotropic_a_MHz": {"HSE06": 29.0, "DD-PBE0": 26.5, "r²SCAN": 29.4, "PBEsol": 26.5, "PBEsol on the mesh": 26.8}, "axial_b_MHz": {"HSE06": 1.95, "DD-PBE0": 2.18, "r²SCAN": 2.37, "PBEsol": 2.79, "PBEsol on the mesh": 2.73}, "principal_values_in_HSE06_MHz": [32.9, 27.1, 26.9], "axis_of_b_in_HSE06": "0.74 -0.42 0.52", "quadrupole_coupling_eQVzz/h_MHz": {"HSE06": 26.8, "DD-PBE0": 26.7, "r²SCAN": 25.7, "PBEsol": 25.7, "PBEsol on the mesh": 25.8}, "η_in_HSE06": 0.18}, {"nucleus": "⁶⁹Ga", "count": 2, "place_Å": "1.58 -3.75 -1.29", "from_the_nearest_atom_with_the_most_spin_Å": 3.2, "neighbours": "4 N at 1.93 to 2.02 Å", "spin_on_each_atom": {"HSE06": 0.008, "DD-PBE0": 0.008, "r²SCAN": 0.009, "PBEsol": 0.01, "PBEsol on the mesh": 0.01}, "spin_in_its_sphere_in_HSE06": {"s": 0.003, "p": 0.006}, "isotropic_a_MHz": {"HSE06": 26.2, "DD-PBE0": 24.7, "r²SCAN": 27.1, "PBEsol": 26.0, "PBEsol on the mesh": 27.2}, "axial_b_MHz": {"HSE06": 1.84, "DD-PBE0": 2.0, "r²SCAN": 2.15, "PBEsol": 2.48, "PBEsol on the mesh": 2.46}, "principal_values_in_HSE06_MHz": [29.9, 24.6, 24.2], "axis_of_b_in_HSE06": "-0.15 0.94 -0.32", "quadrupole_coupling_eQVzz/h_MHz": {"HSE06": 24.2, "DD-PBE0": 24.0, "r²SCAN": 23.1, "PBEsol": 22.8, "PBEsol on the mesh": 22.7}, "η_in_HSE06": 0.14}, {"nucleus": "⁶⁹Ga", "count": 2, "place_Å": "3.20 -0.92 -1.29", "from_the_nearest_atom_with_the_most_spin_Å": 3.2, "neighbours": "4 N at 1.92 to 2.03 Å", "spin_on_each_atom": {"HSE06": 0.008, "DD-PBE0": 0.008, "r²SCAN": 0.009, "PBEsol": 0.01, "PBEsol on the mesh": 0.01}, "spin_in_its_sphere_in_HSE06": {"s": 0.003, "p": 0.006}, "isotropic_a_MHz": {"HSE06": 25.4, "DD-PBE0": 24.1, "r²SCAN": 27.0, "PBEsol": 26.5, "PBEsol on the mesh": 27.5}, "axial_b_MHz": {"HSE06": 1.86, "DD-PBE0": 2.04, "r²SCAN": 2.22, "PBEsol": 2.54, "PBEsol on the mesh": 2.52}, "principal_values_in_HSE06_MHz": [29.1, 23.7, 23.4], "axis_of_b_in_HSE06": "0.90 0.34 0.28", "quadrupole_coupling_eQVzz/h_MHz": {"HSE06": 25.9, "DD-PBE0": 25.7, "r²SCAN": 24.7, "PBEsol": 24.4, "PBEsol on the mesh": 24.3}, "η_in_HSE06": 0.17}, {"nucleus": "⁶⁹Ga", "count": 2, "place_Å": "1.64 1.81 -1.27", "from_the_nearest_atom_with_the_most_spin_Å": 3.22, "neighbours": "4 N at 1.90 to 2.04 Å", "spin_on_each_atom": {"HSE06": 0.008, "DD-PBE0": 0.008, "r²SCAN": 0.009, "PBEsol": 0.009, "PBEsol on the mesh": 0.009}, "spin_in_its_sphere_in_HSE06": {"s": 0.003, "p": 0.006, "d": -0.001}, "isotropic_a_MHz": {"HSE06": 24.9, "DD-PBE0": 23.0, "r²SCAN": 25.4, "PBEsol": 23.4, "PBEsol on the mesh": 22.8}, "axial_b_MHz": {"HSE06": 1.71, "DD-PBE0": 1.85, "r²SCAN": 2.01, "PBEsol": 2.28, "PBEsol on the mesh": 2.27}, "principal_values_in_HSE06_MHz": [28.3, 23.3, 23.1], "axis_of_b_in_HSE06": "0.72 0.62 0.31", "quadrupole_coupling_eQVzz/h_MHz": {"HSE06": 28.3, "DD-PBE0": 28.0, "r²SCAN": 26.9, "PBEsol": 26.6, "PBEsol on the mesh": 26.5}, "η_in_HSE06": 0.46}, {"nucleus": "⁶⁹Ga", "count": 1, "place_Å": "0.00 0.87 -3.93", "from_the_nearest_atom_with_the_most_spin_Å": 3.2, "neighbours": "4 N at 1.93 to 2.03 Å", "spin_on_each_atom": {"HSE06": 0.007, "DD-PBE0": 0.007, "r²SCAN": 0.007, "PBEsol": 0.008, "PBEsol on the mesh": 0.008}, "spin_in_its_sphere_in_HSE06": {"s": 0.003, "p": 0.005, "d": -0.001}, "isotropic_a_MHz": {"HSE06": 24.0, "DD-PBE0": 22.4, "r²SCAN": 24.9, "PBEsol": 23.1, "PBEsol on the mesh": 23.0}, "axial_b_MHz": {"HSE06": 1.54, "DD-PBE0": 1.64, "r²SCAN": 1.77, "PBEsol": 1.96, "PBEsol on the mesh": 1.99}, "principal_values_in_HSE06_MHz": [27.1, 22.5, 22.4], "axis_of_b_in_HSE06": "0.00 -0.24 0.97", "quadrupole_coupling_eQVzz/h_MHz": {"HSE06": 26.2, "DD-PBE0": 26.0, "r²SCAN": 25.1, "PBEsol": 24.6, "PBEsol on the mesh": 24.7}, "η_in_HSE06": 0.02}, {"nucleus": "¹⁴N", "count": 1, "place_Å": "0.00 -1.04 0.44", "from_the_nearest_atom_with_the_most_spin_Å": 1.75, "neighbours": "1 Mn at 1.75 Å, 2 Ga at 2.02 Å and 1 Zn at 2.18 Å", "spin_on_each_atom": {"HSE06": -0.068, "DD-PBE0": -0.031, "r²SCAN": -0.006, "PBEsol": 0.038, "PBEsol on the mesh": 0.038}, "spin_in_its_sphere_in_HSE06": {"s": -0.004, "p": -0.063}, "isotropic_a_MHz": {"HSE06": -3.23, "DD-PBE0": -2.36, "r²SCAN": -1.06, "PBEsol": -1.02, "PBEsol on the mesh": -1.04}, "core's_part_of_a_in_HSE06_MHz": 2.21, "axial_b_MHz": {"HSE06": -2.53, "DD-PBE0": -2.17, "r²SCAN": -1.86, "PBEsol": -1.53, "PBEsol on the mesh": -1.57}, "principal_values_in_HSE06_MHz": [-8.29, -0.9, -0.52], "axis_of_b_in_HSE06": "0.00 0.02 1.00", "quadrupole_coupling_eQVzz/h_MHz": {"HSE06": 1.27, "DD-PBE0": 1.1, "r²SCAN": 0.95, "PBEsol": 0.58, "PBEsol on the mesh": 0.59}, "η_in_HSE06": 0.32}], "agreement_between_methods": {"about": "Each is against HSE06. The overlap is 1 − Σ|s − s′|/Σ(|s| + |s′|) over all atoms, and is 1 where their spins are the same. The counts and the mean are over the shells above that have a principal value of 5 MHz or more in HSE06, and the mean is of the changes' sizes, in the principal value whose axis lies nearest to that of HSE06's largest.", "DD-PBE0": {"overlap_of_the_atoms'_spins": 0.94, "shells_with_the_same_sign_of_a": "7 of 7", "same_strongest_shell": true, "mean_change_in_the_largest_principal_value_percent": 7}, "r²SCAN": {"overlap_of_the_atoms'_spins": 0.89, "shells_with_the_same_sign_of_a": "7 of 7", "same_strongest_shell": true, "mean_change_in_the_largest_principal_value_percent": 12}, "PBEsol": {"overlap_of_the_atoms'_spins": 0.81, "shells_with_the_same_sign_of_a": "7 of 7", "same_strongest_shell": true, "mean_change_in_the_largest_principal_value_percent": 11}}, "host_crystal": {"space_group": "P6_3mc", "primitive_cell_Å": ["3.1839 0.0000 0.0000", "-1.5920 2.7574 0.0000", "0.0000 0.0000 5.1846"], "supercell_matrix": [[3, -1, 1], [-2, -3, 2], [1, -2, -2]], "nearest_image_Å": 12.6}, "run_times": ["a rough start in PBEsol or PBEsol+U, an HSE06 relaxation, and the couplings in HSE06 and then in the three other methods, and in PBEsol on a mesh, in VASP (156 atoms): 8,884 s on 32 vCPUs (Intel Xeon)."]}